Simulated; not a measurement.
{"formula": "CuTe2", "space_group": "Pa-3", "property": "Raman spectrum", "method": {"name": "harmonic modes at Γ, from force constants by perturbation theory in r²SCAN", "program": "The DFT code, with our own scripts for the modes and their symmetries", "known_error": "In our tests on 8 metals, half of 23 measured Raman lines were met within 2.1%, but three were 13 to 15% off."}, "notes": ["Only a few kinds of bond are examined in naming a mode's motion, so it may also stretch others.", "The lines' areas aren't calculated.", "The k-points can move a metal's low modes far: in our tests a denser mesh raised one by half in one metal, and made a large imaginary one real in another.", "The values leave out spin–orbit coupling.", "The remaining notes are on the crystal's structure and ground state.", "A real form can lie above another if it is made at high pressure or temperature. DFT can also misrank two forms, as r²SCAN puts rutile above anatase, and hcp Co above bcc."], "caution": "Some of these results are doubtful; see the notes after them.", "structure": {"cell": {"a": 6.638}, "sites": [["Cu", "4a", 0, 0, 0], ["Te", "8c", 0.3792, 0.3792, 0.3792]], "relaxed_in": "r²SCAN", "starting_structure": "a calculated one from the Materials Project"}, "values": {"lines_allowed_by_symmetry": 5, "strongest_line_cm-1": null, "strongest_line_percent_of_area": null, "strongest_line_efficiency_1e-9_per_cm_per_sr": null, "total_efficiency_1e-9_per_cm_per_sr": null, "lines": [{"frequency_cm-1": 70, "symmetry": "Tg", "kinetic_energy_and_motion": "Te 100%"}, {"frequency_cm-1": 81, "symmetry": "Eg", "kinetic_energy_and_motion": "Te 100%"}, {"frequency_cm-1": 109, "symmetry": "Tg", "kinetic_energy_and_motion": "Te 100%"}, {"frequency_cm-1": 144, "symmetry": "Ag", "kinetic_energy_and_motion": "Te 100%; stretches Te–Te"}, {"frequency_cm-1": 161, "symmetry": "Tg", "kinetic_energy_and_motion": "Te 100%; stretches Te–Te"}], "optical_modes_by_where_symmetry_allows_them": {"Raman": "Ag + Eg + 3Tg", "infrared": "5Tu", "neither Raman nor infrared": "2Au + 2Eu"}}, "ground_state": {"method": "r²SCAN", "program": "dft", "energy_above_hull_meV_per_atom": 56, "magnetic_order": "none"}, "notes_on_the_results": {"notes": ["In r²SCAN the crystal has no gap, so any laser would be in resonance.", "A separate calculation of its harmonic spectrum, by frozen waves, found no imaginary mode at its own wavevectors.", "The remaining notes are on the crystal's structure and ground state.", "Another structure of this formula, one built by analogy with a form of AuTe₂, in space group P2/c, lies 20 meV per atom below the crystal."]}, "run_times": {"this_property": ["r²SCAN DFPT Γ-point phonons with their ground state (12 atoms, 432 k-points): 15 min on 16 vCPUs (AMD EPYC)."]}}